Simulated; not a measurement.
{"formula": "RhSn", "space_group": "P2_13", "property": "vacancy", "of": {"defect": "Rh vacancy", "charge": 0}, "method": {"name": "r²SCAN supercell, relaxed in a fixed cell", "program": "dft", "known_error": "In 25 pure metals the vacancy's energy was 0.3 eV from the measured one on average and up to 1.1 eV off; no alloy or metallic compound was checked, and of magnetic compounds only two oxides, whose O vacancies were 0.3 and 0.9 eV too high."}, "notes": ["It is in a supercell of 64 atoms that repeats every 10.3 Å.", "In the compound the chemical potential of Rh is at most its element's, and wherever it is lower, the vacancy costs less by as much.", "The values leave out spin–orbit coupling.", "The remaining notes are on the crystal's structure and ground state.", "A real form can lie above another if it is made at high pressure or temperature. DFT can also misrank two forms, as r²SCAN puts rutile above anatase, and hcp Co above bcc."], "caution": "The crystal's structure or ground state is in some doubt; see the notes after the results.", "structure": {"cell": {"a": 5.154}, "sites": [["Rh", "4a", 0.1054, 0.1054, 0.1054], ["Sn", "4a", 0.4101, 0.4101, 0.4101]], "relaxed_in": "r²SCAN", "starting_structure": "a measured one from the Crystallography Open Database"}, "values": {"formation_energy_with_its_atom_put_in_its_element_eV": 0.95, "the_same_with_no_atom_moved_eV": 1.1, "element_as": "fcc Rh (space group Fm-3m)", "change_of_net_moment_muB": 0.0}, "ground_state": {"method": "r²SCAN", "program": "dft", "energy_above_hull_meV_per_atom": 27, "magnetic_order": "none"}, "notes_on_the_results": {"notes": ["Relaxing moves the nearest atoms: 7 Sn by between 0.07 Å inwards and 0.03 Å outwards; 6 Rh by 0.05 Å inwards on average.", "A learned potential (PET-OMat) gave DFT its first guess, and found no other low minimum by pushing the atoms around this vacancy.", "The remaining notes are on the crystal's structure and ground state.", "The crystal lies 27 meV per atom above another structure of this formula, one built by analogy with a form of RhGe, in space group Pnma."]}, "run_times": {"this_property": ["The learned potential PET-OMat, relaxations of a supercell with a vacancy (63 atoms, 1 defect position): 25 s on 16 vCPUs (AMD EPYC).", "r²SCAN relaxation in a fixed cell, 2 runs (3×3×3 k-mesh): 49 s (64 atoms, 3 steps) and 65 s (63 atoms, 4 steps) on 16 vCPUs (AMD EPYC).", "r²SCAN single point, 4 runs (63 atoms): from 40 s (3×3×3 k-mesh) to 2.2 min (128 k-points) on 16 vCPUs (AMD EPYC), summing to 5.7 min.", "r²SCAN single point, 2 runs (8 atoms): 9 s (6×6×6 k-mesh) and 23 s (1,024 k-points) on 4 vCPUs (AMD EPYC).", "Together these used 2.2 vCPU-hours.", "Its runs, timed or not, include those on the perfect crystal, but not any shared ones behind its element's energy."]}}